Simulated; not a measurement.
{"formula": "Zr2Pd3Zn", "space_group": "P4mm", "property": "Bader charges", "method": {"name": "r²SCAN, with Bader's analysis of the density", "program": "our DFT code", "known_error": "In our tests on over 100 crystals, our DFT code's and VASP's mean charges of an element differed by 0.01 e in the median, and by about 0.3 e at most, in perchlorates, where our DFT code's match a calculation with all the electrons."}, "notes": ["Sites are numbered by element in the order of the structure's list, and are given only where an element's atoms differ by 0.05 e or more.", "A Bader charge is not an oxidation state: in a salt it's usually smaller, and in an alloy it also counts how the atoms share the space.", "Our own script averages the atoms' charges, and gives any maximum of the density on a bond between two like atoms of a non-metal or metalloid to those atoms.", "Electrons between the atoms, as in an electride, count as an atom's unless the density has a maximum there."], "structure": {"cell": {"a": 3.464, "c": 8.568}, "sites": [["Zr", "1a", 0, 0, 0], ["Zr", "1b", 0.5, 0.5, 0.485], ["Pd", "1a", 0, 0, 0.3316], ["Pd", "1a", 0, 0, 0.672], ["Pd", "1b", 0.5, 0.5, 0.1458], ["Zn", "1b", 0.5, 0.5, 0.8172]], "relaxed_in": "r²SCAN", "starting_structure": "a calculated one from the Open Quantum Materials Database"}, "values": {"mean_charges_e": {"Zr": 1.67, "Pd": -1.03, "Zn": -0.26}, "charges_of_unlike_sites_e": {"Zr1": 1.62, "Zr2": 1.72, "Pd1": -0.99, "Pd2": -1.04, "Pd3": -1.06}, "mean_basin_volumes_Å3": {"Zr": 13.5, "Pd": 20.1, "Zn": 15.6}}, "ground_state": {"method": "r²SCAN", "program": "our DFT code", "energy_above_hull_meV_per_atom": 0, "magnetic_order": "none"}, "run_times": {"this_property": ["Our DFT code, r²SCAN single point with Bader charges (6 atoms, 784 k-points): 23 s on 4 vCPUs (AMD EPYC)."]}}